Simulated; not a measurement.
{"formula": "K3YbV2O8", "space_group": "P-3m1", "property": "refractive index and optical absorption", "method": {"name": "r²SCAN by independent particles, moved to HSE06's gap, without excitons, local fields, phonons or spin–orbit coupling", "program": "dft", "known_error": "We have no test on compounds of ytterbium, and in our tests on 54 other crystals with direct gaps over 1.2 eV, it missed the refractive index measured below the gap by 3% on average."}, "notes": ["Spin–orbit coupling, which is left out, splits a partly filled f shell, and may change the gap and this spectrum markedly.", "The onsets share the error of HSE06's gap. We have no test on such magnets, and in our tests on 44 magnetic insulators of 3d metals HSE06 missed the measured gap by 0.7 eV on average.", "The remaining notes are on the crystal's structure and ground state.", "r²SCAN binds trivalent Yb too weakly, by about 0.6 eV for each Yb atom beyond its usual error, and divalent YbCl₂ by 0.4, in our tests against measurement. It also puts Yb's filled 4f levels too high, which narrows the gap of a compound of divalent Yb or closes it.", "Beside the open 4f shell of trivalent Ce, Eu or Yb, the gap in r²SCAN usually opens at the 4f levels, and was 4 to 8 times too narrow in our tests on five oxides.", "With spin–orbit coupling a gap in r²SCAN is usually too narrow, so it needn't be nearer the real one than the gap without.", "r²SCAN can choose the wrong magnetic order, or give one to a crystal that really has none."], "caution": "Some of these results are doubtful; see the notes after them.", "structure": {"cell": {"a": 5.884, "c": 7.486}, "sites": [["K", "1a", 0, 0, 0], ["K", "2d", "1/3", "2/3", 0.3182], ["Yb", "1b", 0, 0, 0.5], ["V", "2d", "1/3", "2/3", 0.7575], ["O", "2d", "1/3", "2/3", 0.9772], ["O", "6i", 0.1741, 0.8259, 0.6755]], "relaxed_in": "r²SCAN", "starting_structure": "a calculated one from the Materials Project"}, "values": {"refractive_index_at_long_wavelengths": 1.71, "electronic_permittivity": 2.93, "refractive_index_at_589_nm": 1.73, "refractive_index_at_589_nm_by_polarisation": {"across c": 1.72, "along c": 1.77}, "birefringence_at_long_wavelengths": 0.049, "birefringence_at_589_nm": 0.049, "abbe_number": 53, "onset_of_direct_absorption_at_1_per_μm_eV": 4.85, "onset_above_band_gap_eV": 0.04, "onset_of_direct_absorption_at_10_per_μm_eV": 5.22, "direct_absorption_at_589_nm_per_μm": 0, "efficiency_of_an_ideal_solar_cell_0.5_μm_thick_by_direct_absorption_percent": 0.0}, "ground_state": {"method": "r²SCAN", "program": "dft", "energy_above_hull_meV_per_atom": 0, "magnetic_order": "ferromagnetic", "kind_of_order_is_decided_in_this_method": false}, "notes_on_the_results": {"notes": ["The shift to HSE06's gap, of 3.77 eV, is probably set by d or f levels. It would then be false for the other transitions, and this spectrum far from the real one.", "Every transition is moved up by 3.77 eV, which makes the least direct gap 4.83 eV, as in HSE06. That is also its band gap, to within 0.02 eV.", "The transition across r²SCAN's least direct gap, at M, is forbidden or nearly so: its Kane energy 2|p|²/m is under 0.01 eV. No transition at that point up to 3.0 eV higher has a mean Kane energy of 1 eV.", "Some polarisation reaches 1 per μm at 4.84 eV, and at 5.33 eV all of them do, a spread of 0.49 eV. By axis, it is first reached at 4.84 eV across c and 5.33 eV along c. In between, the strongest absorption falls back to 0.00 per μm, at 5.08 eV.", "Up to 12 eV, the mean ε₂, smoothed, has peaks of 0.47 at 5.3 eV, 3.9 at 8.3 eV and 6.2 at 9.7 eV.", "The shift exceeds the gap that it corrects, so the strength of the absorption near the edge is uncertain. Where that absorption is strong, the index is uncertain too, even at long wavelengths. In a magnet one shift for all transitions is crude, and those within an ion's own shell, which colour many such crystals, are missing. r²SCAN misplaces the f levels of Yb, so the transitions from or to them are unreliable.", "The remaining notes are on the crystal's structure and ground state.", "The magnetic order is undecided, since the runs disagree on how the lowest states rank.", "The magnetic order is in doubt, since the runs that ranked the orders may have filled the orbitals differently.", "An earlier run with moments ended about 22 meV per atom below the ground state that is given, in a state of the electrons that the final runs didn't find again. So the crystal's energy is probably too high by about that, and the differences between its magnetic orders are in doubt."]}, "run_times": {"this_property": ["HSE06 single point with band energies (14 atoms, 36 k-points, bands at 3 k-points, spin-polarised): 93 s on 16 vCPUs (AMD EPYC).", "r²SCAN single point with independent-particle optics, stopped by an error (14 atoms, 48 k-points, 62 empty bands, spin-polarised): 18 s on 16 vCPUs (AMD EPYC).", "r²SCAN single point with independent-particle optics, 2 runs (14 atoms, 48 k-points, spin-polarised): 35 s (1 k-point for the optics, 34 empty bands) and 6.7 min (62 empty bands) on 4 vCPUs (AMD EPYC).", "Together these used 59 vCPU-minutes."]}}